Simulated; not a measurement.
{"formula": "In3AlAs4", "space_group": "P-43m", "property": "point defect", "of": {"defect": "As on Al's site"}, "method": {"name": "HSE06 supercell at one k-point, with the atoms relaxed from where r²SCAN+rVV10 left them after a search in PBEsol, and corrected for its size, with r²SCAN+rVV10's changes of energy in a larger supercell of 96 atoms", "program": "VASP 6.6.1, with our DFT code for the band gap and the permittivities, our DFT code for the step to the valence-band top, and pydefect 0.10.1 for the correction", "known_error": "This sort of defect wasn't checked systematically, but donors' levels deeper than 0.1 eV were 0.3 eV from measured ones on average, and anion vacancies' 0.5 eV; those tests had no larger supercell and no relaxation in the hybrid. Any check of this hybrid's levels against measurement, here or in the notes, used r²SCAN's step from the supercell's highest filled level to the valence-band top. None was repeated with the hybrid's own step, which is used here. That step is calculated in our DFT code, and is taken to be the same in VASP."}, "notes": ["Charges from +2 to −2 were calculated, in a supercell of 48 atoms whose images lie 10.3 Å apart. There, at one mean-value k-point, away from Γ, VASP relaxed 14 defect structures with PBEsol, and then, with r²SCAN+rVV10, the best at each charge that the defect held. A relaxation stops, often at its first step in the second functional, once it is predicted to gain under 4 meV more in the first or 8 meV in the second, and that gain is counted. One that runs out of steps may have up to 50 meV left. The size correction (after Kumagai and Oba) uses a static permittivity of 13.6.", "Only the nearest neighbours are listed, so longer bonds may be left out."], "caution": "The crystal's structure or ground state is in some doubt; see the notes after the results.", "values": {"host_band_gap_eV": 1.03, "stable_charges": [2, 1, 0], "transition_levels": [{"charges": "+2/+1", "above_valence_band_eV": 0.48, "below_conduction_band_eV": 0.56}, {"charges": "+1/0", "above_valence_band_eV": 0.81, "below_conduction_band_eV": 0.23}], "capture_of_a_carrier": {"charge_before": 2, "captures": "electron", "zero_phonon_line_eV": 0.56, "relaxation_energy_eV": 0.18, "mean_phonon_energy_meV": 24, "huang_rhys_factor": null, "classical_barrier_to_nonradiative_capture_eV": null, "emission_peak_if_radiative_eV": 0.38, "emission_width_at_300_K_eV": 0.23}}, "structure": {"cell": {"a": 5.972}, "sites": [["In", "3c", 0, 0.5, 0.5], ["Al", "1a", 0, 0, 0], ["As", "4e", 0.2391, 0.2391, 0.2391]], "relaxed_in": "r²SCAN+rVV10", "starting_structure": "an ordered model of a disordered alloy, made by putting other elements into a structure from the Materials Project or the Crystallography Open Database and relaxing it with the learned potential PET-OMat"}, "ground_state": {"method": "r²SCAN+rVV10", "program": "our DFT code", "energy_above_hull_meV_per_atom": 8, "magnetic_order": "none"}, "notes_on_the_results": {"notes": ["VASP then relaxed the perfect cell and five of the defect's structures in HSE06, on the same lattice but without dispersion forces. The perfect cell's atoms hardly moved. The valence-band top is the perfect cell's highest level, moved by HSE06's own step from its k-point to the true top, and the gap of 1.0 eV is HSE06's by our DFT code. The step from the perfect cell's highest filled level to the valence-band top is 0.51 eV, by two HSE06 runs in our DFT code on r²SCAN+rVV10's structures: the perfect supercell at its one k-point, and the crystal's own cell on a k-mesh. Having only one k-point shifts that level, usually downwards through the exact exchange, and counting the step from it cancels that error.", "With r²SCAN+rVV10, VASP also relaxed the states that are stable or nearly so in a larger supercell, of 96 atoms whose images lie 14.6 Å apart, and corrected them likewise. That changed their energies by +0.01 eV at +2, −0.02 eV at +1 and −0.03 eV at 0. HSE06 wasn't run in that cell, and its energies at those charges are given the same changes.", "As the Fermi level rises through the gap, the defect's charge goes from +2 to +1, then 0. (+2/+1) lies 0.48 eV above the valence-band top and 0.56 eV below the conduction-band bottom. (+1/0) lies 0.81 eV above the valence-band top and 0.23 eV below the conduction-band bottom. No negative state was found to be stable in the gap.", "Counting from the valence-band top, the study from r²SCAN+rVV10's energies, in the same gap, has (+2/+1) at 0.34 eV; (+1/0) at 0.73 eV.", "At a charge of +2, it has 4 As at 2.48 Å, where Al had 4 As at 2.47 Å. At a charge of +1, with one unpaired electron and 79% of the atoms' spin on five As, it has 4 As at 2.56 Å, where Al had 4 As at 2.47 Å. At a charge of 0, it has 4 As at 2.61 Å, where Al had 4 As at 2.47 Å.", "The defect's own relaxation in HSE06 gained 0.01 eV at +2, 0.00 eV at +1, 0.00 eV at 0, 0.01 eV at −1 and 0.07 eV at −2.", "At a charge of +2 the defect can capture an electron from the conduction-band bottom, which frees 0.56 eV. The atoms then move, by 2.0 amu^½ Å in mass-weighted distance, and give 0.18 eV to phonons, so the emission peaks at 0.38 eV. Of that relaxation, 0.02 eV is the correction for the cell's size, mostly for the ions' polarisation beyond it. The motion and its forces are only those within the cell. By the forces that set off that motion, the phonons' mean energy is 24 meV. That makes the band 0.15 eV wide at half its height in the cold, and 0.23 eV at 300 K. The classical barrier to capture and the Huang–Rhys factor are too sensitive to the small forces that were left on the initial structure to be given. Any error in HSE06's gap passes into these energies. Stiff modes rule the phonons' mean energy, so a Huang–Rhys factor made from it would be a lower bound. In our one test, HSE06 put the emission of C in GaN 0.6 eV too low.", "The remaining notes are on the crystal's structure and ground state.", "At its size, the gap in r²SCAN+rVV10 is typically 20 to 40% too narrow, by our tests, and can be under half the real one."]}, "run_times": {"this_property": ["Our DFT code, r²SCAN single point, 2 runs (8 atoms): 5 s (54 k-points) and 7 s (256 k-points) on 4 vCPUs (AMD EPYC).", "Our DFT code, r²SCAN single point with band energies, 3 runs (8 atoms): from 3 s (5×5×5 k-mesh, bands at 4 k-points) to 12 s (108 k-points, bands at 51 k-points) on 4 vCPUs (AMD EPYC), summing to 20 s.", "Our DFT code, HSE06 single point (8 atoms, 5×5×5 k-mesh): 27 s on 16 vCPUs (AMD EPYC).", "Our DFT code, r²SCAN DFPT Γ-point phonons, permittivity and Born charges with their ground state (8 atoms, 256 k-points, 256-point k-mesh for the density and further k-points of its own for the field's response): 51 s on 16 vCPUs (AMD EPYC).", "pydefect, finite-size charge corrections, 25 runs: 2 to 4 s each on 4 vCPUs, summing to 53 s.", "Our DFT code, HSE06 single point of the perfect supercell for the step to the valence-band top (48 atoms, 1 k-point): 17 s on 16 vCPUs (Intel Xeon).", "Our DFT code, HSE06 single point with band edges for the step to the valence-band top (8 atoms, 125 k-points): 13 s on 16 vCPUs (Intel Xeon).", "Its runs, timed or not, include those on the perfect crystal, and the semilocal search for the defect's structures."]}}